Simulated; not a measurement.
{"formula": "Sr2Au5Al", "space_group": "I4mm", "property": "plasma frequency and Fermi velocity", "method": {"name": "r²SCAN", "program": "The DFT code and BoltzTraP2 26.3.1", "known_error": "In our tests on 28 metals, its plasma frequencies missed the measured ones by 13% in the median and were mostly too high, most of all in the magnets Fe and FeSn, at 1.7 and 2.6 times the measured."}, "notes": ["BoltzTraP2 interpolated the bands from 1639 irreducible k-points. The sums over the Fermi surface are at 300 K, without spin–orbit coupling. The plasma frequency is Drude's, unscreened. All electrons are taken to have one mean free path λ, which isn't calculated. Correlations that make electrons heavier are left out."], "values": {"plasma_frequency_eV": 4.86, "rms_fermi_velocity_1e5_m_per_s": 7.51, "resistivity_times_mean_free_path_1e-16_ohm_m2": 17.0, "lowest_plasma_frequency_eV": 3.34, "highest_plasma_frequency_eV": 5.46, "resistivity_times_mean_free_path_along_best_axis_1e-16_ohm_m2": 14.0, "resistivity_times_mean_free_path_along_worst_axis_1e-16_ohm_m2": 29.7}, "structure": {"cell": {"a": 6.474, "c": 9.521}, "sites": [["Sr", "4b", 0, 0.5, 0], ["Au", "2a", 0, 0, 0.0594], ["Au", "8c", 0.2287, 0.2287, 0.2541], ["Al", "2a", 0, 0, 0.7996]], "relaxed_in": "r²SCAN", "starting_structure": "a calculated one from the Alexandria database"}, "ground_state": {"method": "r²SCAN", "program": "dft", "energy_above_hull_meV_per_atom": 83, "magnetic_order": "none"}, "notes_on_the_results": {"notes": ["The plasma frequency is 5.46 eV in the ab plane and 3.34 along c, with a root mean square of 4.86. On their own k-mesh, these sums have 0.40 states per eV and atom at the Fermi level.", "The resistivity times λ is 14.0 × 10⁻¹⁶ Ω m² in the ab plane and 29.7 along c, with a harmonic mean of 17.0."]}, "run_times": {"this_property": ["r²SCAN single point with band energies, 2 runs (8 atoms, 6×6×6 k-mesh): 17 s (bands at 40 k-points) and 32 s (bands at 102 k-points) on 4 vCPUs (AMD EPYC).", "r²SCAN single point with band energies, 8 runs (8 atoms, 6×6×6 k-mesh): from 11 s (bands at 244 k-points) to 40 s (bands at 320 k-points) on 16 vCPUs, summing to 3.5 min.", "BoltzTraP2, band interpolation and Boltzmann transport, 5 runs (8 atoms, 4 bands): from 5 s (244 irreducible k-points) to 20 s (1,639 irreducible k-points) on 4 vCPUs (AMD EPYC), summing to 48 s.", "Together these used 62 vCPU-minutes."]}}